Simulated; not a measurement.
{"formula": "CaLaAgS3", "space_group": "Cmcm", "property": "band gap under pressure", "method": {"name": "r²SCAN, from cells of slightly less and more volume with the shape and atoms relaxed, at 0 K", "program": "dft", "known_error": "In our tests of r²SCAN on nine mostly stiff crystals without moments, the gap's dE/d ln V was on average 1.0 eV from the measured one and its dE/dP 7 meV per GPa, though a soft crystal's error per GPa can be many times that."}, "notes": ["The remaining notes are on the crystal's structure and ground state.", "r²SCAN puts Cu's and Ag's filled d levels too high, so such a compound's gap is typically 0.6 to 1.1 eV too narrow, and can close."], "caution": "Some of these results are doubtful; see the notes after them.", "values": {"gap_slope_with_pressure_meV_per_GPa": -18.0, "gap_slope_with_log_volume_eV": 0.88, "least_direct_gap_slope_with_log_volume_eV": 0.3, "hydrostatic_bulk_modulus_GPa": 48.7}, "structure": {"cell": {"a": 4.048, "b": 12.993, "c": 10.908}, "sites": [["Ag", "4c", 0, 0.4826, 0.25], ["Ca", "4c", 0, 0.758, 0.25], ["La", "4a", 0, 0, 0], ["S", "4c", 0, 0.1014, 0.25], ["S", "8f", 0, 0.3555, 0.0776]], "relaxed_in": "r²SCAN", "starting_structure": "a calculated one from the Alexandria database"}, "ground_state": {"method": "r²SCAN", "program": "dft", "energy_above_hull_meV_per_atom": 113, "band_gap_eV": 2.16, "magnetic_order": "none"}, "notes_on_the_results": {"notes": ["With 2% less and more volume (steps of 0.02 in ln V), and the shape and atoms relaxed, the pressure changes by +1.03 and −0.92 GPa, which is a bulk modulus of 48.7 GPa. Each 1% of volume changes a by 0.21%, b by 0.38% and c by 0.40%.", "The r²SCAN gap changes by −17 meV when squeezed and by +18 meV when stretched, so dE/d ln V is 0.88 eV and dE/dP is −18.0 meV per GPa.", "The least direct gap changes by −6 meV when squeezed and by +6 meV when stretched, so its dE/d ln V is 0.30 eV and its dE/dP is −6.1 meV per GPa.", "A slope of under 1 eV in the volume is within the method's error, so even its sign is unsure."]}, "run_times": {"this_property": ["r²SCAN relaxation in a fixed cell, 6 runs (12 atoms, 162 k-points): from 9 s to 30 s (both of those: 4 steps) on 16 vCPUs, summing to 1.8 min.", "r²SCAN single point with band energies, 3 runs (12 atoms, 48 k-points, bands at 33 k-points): 28 s each on 4 vCPUs (Intel Xeon), summing to 84 s.", "Together these used 35 vCPU-minutes."]}}